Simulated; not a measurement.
{"formula": "Pd4CuInP", "space_group": "P4/mmm", "property": "Bader charges", "method": {"name": "r²SCAN, with Bader's analysis of the density", "program": "our DFT code", "known_error": "In our tests on over 100 crystals, our DFT code's and VASP's mean charges of an element differed by 0.01 e in the median, and by about 0.3 e at most, in perchlorates, where our DFT code's match a calculation with all the electrons."}, "notes": ["A Bader charge is not an oxidation state: in a salt it's usually smaller, and in an alloy it also counts how the atoms share the space.", "Our own script averages the atoms' charges, and gives any maximum of the density on a bond between two like atoms of a non-metal or metalloid to those atoms.", "Electrons between the atoms, as in an electride, count as an atom's unless the density has a maximum there."], "structure": {"cell": {"a": 3.957, "c": 6.797}, "sites": [["Pd", "4i", 0, 0.5, 0.2917], ["Cu", "1a", 0, 0, 0], ["In", "1c", 0.5, 0.5, 0], ["P", "1b", 0, 0, 0.5]], "relaxed_in": "r²SCAN", "starting_structure": "a calculated one, made by putting other elements into a structure from the Materials Project or the Crystallography Open Database and relaxing it with the learned potential PET-OMat"}, "values": {"mean_charges_e": {"Pd": -0.2, "Cu": 0.08, "In": 0.71, "P": 0.01}, "mean_basin_volumes_Å3": {"Pd": 16.5, "Cu": 12.6, "In": 15.2, "P": 12.8}}, "ground_state": {"method": "r²SCAN", "program": "our DFT code", "energy_above_hull_meV_per_atom": 33, "magnetic_order": "none"}, "repeats": [{"of": "Bader's analysis", "report": ["The program critic2 divided VASP's r²SCAN density of our DFT code's structure among the atoms by Bader's method.", "Bader charges, in e, as each element's mean: Pd −0.20, Cu +0.06, In +0.72 and P +0.04."]}], "run_times": {"this_property": ["Our DFT code, r²SCAN single point with Bader charges (7 atoms, 810 k-points): 20 s on 4 vCPUs (AMD EPYC)."]}}